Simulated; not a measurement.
{"formula": "Ti6Fe5", "space_group": "Immm", "property": "Bader charges", "method": {"name": "r²SCAN, with Bader's analysis of the density", "program": "our DFT code", "known_error": "In our tests on over 100 crystals, our DFT code's and VASP's mean charges of an element differed by 0.01 e in the median, and by about 0.3 e at most, in perchlorates, where our DFT code's match a calculation with all the electrons."}, "notes": ["Sites are numbered by element in the order of the structure's list, and are given only where an element's atoms differ by 0.05 e or more.", "A Bader charge is not an oxidation state: in a salt it's usually smaller, and in an alloy it also counts how the atoms share the space.", "Our own script averages the atoms' charges, and gives any maximum of the density on a bond between two like atoms of a non-metal or metalloid to those atoms.", "Electrons between the atoms, as in an electride, count as an atom's unless the density has a maximum there.", "The remaining notes are on the crystal's structure and ground state.", "r²SCAN puts the magnetic metals Cr, Fe and Co too low in energy beside many of their compounds, so one that has been made can seem unstable, most of all where that element is among its competing phases."], "values": {"mean_charges_e": {"Ti": 1.22, "Fe": -1.47}, "charges_of_unlike_sites_e": {"Fe1": -1.6, "Fe2": -1.21, "Fe3": -1.65}, "mean_basin_volumes_Å3": {"Ti": 10.4, "Fe": 17.3}}, "structure": {"cell": {"a": 4.135, "b": 5.801, "c": 12.41}, "sites": [["Ti", "4g", 0, 0.2574, 0], ["Ti", "8l", 0, 0.2446, 0.3364], ["Fe", "2b", 0, 0.5, 0.5], ["Fe", "4i", 0, 0, 0.1648], ["Fe", "4j", 0.5, 0, 0.3275]], "relaxed_in": "r²SCAN", "starting_structure": "a calculated one from the Alexandria database"}, "ground_state": {"method": "r²SCAN", "program": "our DFT code", "energy_above_hull_meV_per_atom": 109, "magnetic_order": "none"}, "run_times": {"this_property": ["Our DFT code, r²SCAN single point with Bader charges (11 atoms, 576 k-points): 67 s on 4 vCPUs (Intel Xeon)."]}}